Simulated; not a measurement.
{"formula": "GdMnSi", "space_group": "P4/nmm", "property": "magnetic moments under pressure", "method": {"name": "r²SCAN, from cells of slightly less and more volume with the shape and atoms relaxed, at 0 K", "program": "dft", "known_error": "In our tests of r²SCAN on three strongly magnetic metals, the net moment's fall with pressure was within 12% of the measured one in two of them, but three times too small in YFe₂, and in 29 crystals whose d ln m/d ln V was 1 or more, another meta-GGA found no magnetic order in half, and typically differed by a factor of two in the rest."}, "notes": ["r²SCAN can give V, Cr or Mn moments that are too large, or that the real metal lacks, and may then make it far too soft. In one test, on ten metals in which a third or more of the atoms were of those elements and had at least 1 μB, three bulk moduli were 24 to 43% below the measured ones, and the rest within 18%.", "The remaining notes are on the crystal's structure and ground state.", "r²SCAN can give a metal moments that are too large, or that the real one lacks, and can choose the wrong order.", "r²SCAN's large moments on Mn made several metals' volumes over 5% too large in our tests."], "caution": "The crystal's structure or ground state is in some doubt; see the notes after the results.", "values": {"log_moment_slope_with_log_volume": 0.25, "hydrostatic_bulk_modulus_GPa": 79.2}, "structure": {"origin_choice": 2, "cell": {"a": 4.033, "c": 7.279}, "sites": [["Gd", "2c", 0.25, 0.25, 0.3427], ["Mn", "2a", 0.75, 0.25, 0], ["Si", "2c", 0.25, 0.25, 0.7867]], "relaxed_in": "r²SCAN", "starting_structure": "a calculated one from the Materials Project"}, "ground_state": {"method": "r²SCAN", "program": "dft", "energy_above_hull_meV_per_atom": 0, "magnetic_order": "ferrimagnetic", "kind_of_order_is_decided_in_this_method": false}, "notes_on_the_results": {"notes": ["With 2% less and more volume (steps of 0.02 in ln V), and the shape and atoms relaxed, in the same magnetic order, the pressure changes by +1.65 and −1.52 GPa, which is a bulk modulus of 79.2 GPa. Each 1% of volume changes a by 0.32% and c by 0.35%.", "The integral of the spin density's size, which is 3.96 μB per atom, changes by −0.52% when squeezed and by +0.49% when stretched, so d ln m/d ln V is 0.25. The net moment changes by −0.006 and +0.007 μB per formula unit.", "The remaining notes are on the crystal's structure and ground state.", "Learned potentials relaxed some other structures of this formula and put them higher, and DFT didn't calculate them, so one may still be lower.", "The magnetic order is undecided, since the lowest states are too close to rank with confidence."]}, "run_times": {"this_property": ["r²SCAN relaxation in a fixed cell, 5 runs (6 atoms, 720 k-points, spin-polarised): from 16 s (2 steps) to 30 s (4 steps) on 16 vCPUs (AMD EPYC), summing to 1.9 min."]}}